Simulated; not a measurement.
{"material": "amorphous Al₀.₅Hf₀.₅O₁.₀₇N₀.₄₆ on 4H-SiC", "family": "amorphous insulators on GaN and silicon carbide", "design": {"channel": "4H-SiC", "host": "Hf", "guest": "Al", "share": 0.5, "nitrogen": 0.3}, "what": "one cell of amorphous Al₀.₅Hf₀.₅O₁.₀₇N₀.₄₆", "formula": "Al22Hf22N20O47", "method": "Quenched from the melt with the learned potential PET-MAD, which also gave the vibrations, and relaxed with its cell in r²SCAN (our DFT code). The gap with vibrations is from one snapshot, so its difference from the gap at rest is noisy. A gap is at Γ. It passes over one filled level for every 20 anions, and up to as many empty ones that are spread over fewer than ten atoms. The optical permittivity is from r²SCAN in VASP.", "check_against_measurements": {"summary": "Barriers for holes were compared with 18 photoemission values from three groups, mostly of simple oxides on GaN. A change of insulator within one group's values was 0.63 eV off, against 1.03 eV for predicting no change, but among the metal oxides alone it was hardly better than predicting no change. Barriers for electrons failed the same check (1.6 eV off, no better than no change), and oxynitrides, the interface's own dipole and the other properties are unchecked.", "properties": {"barrier for holes": {"bar": "missed, with an error in a change of 0.63 eV, where 0.5 was allowed and predicting no change gives 1.03", "least_change_taken_as_resolved": "0.65 eV"}}, "failed": {"barrier for electrons": "an error in a change of 1.63 eV, against a bar of 0.50 and 1.60 for predicting no change"}}, "known_limit": "Against 12 measured cases on GaN and SiC, ten of this method's conduction edges were within about 0.8 eV, as often high as low. MgO's was about 3 eV too low, and that of an oxide of Al and Ti 1.5 eV too high. So a change in the barrier for electrons between insulators was no better than predicting none.", "caveats": ["By our own rule, a cell is partly crystallised if its cations' strongest Bragg peak is over half a perfect crystal's. Glassy ones have 0.15 to 0.4 of it, and some lie between.", "The hybrid's gaps of these glasses can miss those of real films by about 2 eV either way. Silica's is 9.9 eV against a measured 8.9 (Afanas'ev and Stesmans, 2000), and MgO's barriers on GaN are 2.3 eV for holes and 0.1 for electrons, against a measured 1.2 and 2.8 (Supardan and colleagues, 2019)."], "quench_ps": 13.8, "partly_crystallised": false, "density_g_cm3": 6.871, "optical_permittivity_zz": 4.282, "gap_ev": {"r2scan": 3.471, "hse06": 4.333, "dielectric_dependent_pbe0": 4.946, "dielectric_dependent_pbe0_with_vibrations": 4.73}, "cations": {"Al": {"anions_around": 4.364, "median_bond_angstrom": 1.846}, "Hf": {"anions_around": 6.273, "median_bond_angstrom": 2.131}}, "largest_force_left_ev_angstrom": 0.031, "structure_from_learned_potential": {"lattice_angstrom": [[11.064, 0.0, 0.0], [0.0, 11.064, 0.0], [0.0, 0.0, 11.064]], "sites_fractional": [["O", 0.6537, 0.3445, 0.8064], ["Al", 0.1017, 0.0056, 0.3554], ["O", 0.5842, 0.8836, 0.6299], ["N", 0.2262, 0.423, 0.2593], ["Al", 0.9583, 0.9937, 0.5998], ["O", 0.0345, 0.0772, 0.718], ["Al", 0.391, 0.0881, 0.1076], ["N", 0.3017, 0.6859, 0.2187], ["O", 0.6029, 0.7132, 0.4409], ["Hf", 0.5002, 0.2628, 0.548], ["O", 0.0177, 0.479, 0.404], ["Hf", 0.7872, 0.2422, 0.7478], ["O", 0.9488, 0.986, 0.3211], ["Hf", 0.9762, 0.8275, 0.2256], ["O", 0.0144, 0.0347, 0.0938], ["O", 0.4116, 0.077, 0.2725], ["O", 0.418, 0.3384, 0.6819], ["Hf", 0.6363, 0.5266, 0.8641], ["Al", 0.6306, 0.5891, 0.5471], ["O", 0.0214, 0.6469, 0.2412], ["O", 0.7295, 0.4195, 0.0124], ["Al", 0.1176, 0.575, 0.4984], ["Al", 0.915, 0.5619, 0.8603], ["O", 0.1652, 0.1184, 0.9345], ["Hf", 0.3414, 0.8594, 0.2561], ["O", 0.337, 0.7718, 0.833], ["N", 0.1116, 0.9976, 0.5138], ["N", 0.0175, 0.2647, 0.1565], ["Al", 0.0179, 0.7287, 0.6598], ["Hf", 0.8914, 0.1174, 0.2063], ["O", 0.1142, 0.8965, 0.8889], ["N", 0.3548, 0.871, 0.4373], ["Hf", 0.5222, 0.7623, 0.7777], ["N", 0.9042, 0.4282, 0.7695], ["O", 0.926, 0.8481, 0.6388], ["Hf", 0.0794, 0.3206, 0.3286], ["O", 0.431, 0.717, 0.6172], ["Hf", 0.8699, 0.5853, 0.3393], ["N", 0.6314, 0.6143, 0.709], ["Al", 0.0616, 0.7593, 0.9386], ["O", 0.1795, 0.6698, 0.9833], ["Al", 0.8052, 0.2046, 0.4753], ["Hf", 0.2815, 0.2682, 0.9046], ["N", 0.2936, 0.2179, 0.091], ["O", 0.9933, 0.5801, 0.5992], ["O", 0.8243, 0.3239, 0.5798], ["N", 0.92, 0.2212, 0.8784], ["Hf", 0.6202, 0.3927, 0.3218], ["Al", 0.8401, 0.6463, 0.0584], ["O", 0.3207, 0.9531, 0.0668], ["N", 0.8124, 0.0807, 0.5873], ["O", 0.2726, 0.9679, 0.6896], ["O", 0.0053, 0.6815, 0.8134], ["Al", 0.1391, 0.152, 0.1048], ["Hf", 0.6763, 0.8171, 0.2916], ["O", 0.9176, 0.2173, 0.365], ["O", 0.1128, 0.3633, 0.9427], ["N", 0.3297, 0.5121, 0.0438], ["O", 0.9482, 0.5292, 0.0208], ["O", 0.7798, 0.6369, 0.9118], ["N", 0.7355, 0.9781, 0.192], ["O", 0.7831, 0.4442, 0.2752], ["Hf", 0.9117, 0.3417, 0.027], ["Al", 0.5323, 0.0708, 0.7972], ["O", 0.5486, 0.0938, 0.0777], ["O", 0.3849, 0.116, 0.8465], ["Al", 0.3464, 0.4656, 0.3746], ["Hf", 0.3851, 0.3734, 0.1443], ["Al", 0.8741, 0.4736, 0.6096], ["N", 0.1795, 0.2935, 0.723], ["O", 0.8576, 0.7711, 0.3563], ["O", 0.1762, 0.2455, 0.4636], ["O", 0.7816, 0.2083, 0.0935], ["O", 0.6648, 0.1315, 0.8778], ["O", 0.6181, 0.9611, 0.4128], ["Al", 0.3089, 0.1744, 0.3754], ["Hf", 0.1826, 0.576, 0.1469], ["Al", 0.4955, 0.82, 0.5067], ["Hf", 0.6757, 0.9767, 0.9944], ["O", 0.1766, 0.1242, 0.2773], ["N", 0.2707, 0.5083, 0.5221], ["O", 0.4577, 0.3297, 0.9625], ["Hf", 0.6253, 0.2714, 0.9993], ["N", 0.4798, 0.5054, 0.2628], ["N", 0.1647, 0.7288, 0.5789], ["O", 0.4058, 0.3085, 0.3815], ["O", 0.2887, 0.5451, 0.7622], ["O", 0.568, 0.4434, 0.4973], ["N", 0.5051, 0.6373, 0.936], ["Al", 0.2805, 0.4118, 0.6642], ["Al", 0.0399, 0.3277, 0.8058], ["Al", 0.2964, 0.6427, 0.6313], ["Hf", 0.9916, 0.0422, 0.8943], ["N", 0.5427, 0.9226, 0.875], ["O", 0.9456, 0.7726, 0.05], ["O", 0.5603, 0.2866, 0.1822], ["O", 0.8346, 0.9604, 0.9182], ["N", 0.5188, 0.8117, 0.1991], ["O", 0.1452, 0.878, 0.2675], ["Al", 0.6643, 0.0065, 0.5673], ["Al", 0.3232, 0.6181, 0.9076], ["N", 0.6519, 0.2152, 0.4046], ["O", 0.7538, 0.6685, 0.1863], ["Al", 0.2324, 0.8808, 0.5501], ["Hf", 0.5994, 0.0918, 0.2728], ["Hf", 0.1976, 0.1299, 0.6216], ["Hf", 0.464, 0.6414, 0.1352], ["O", 0.3649, 0.1362, 0.5245], ["Hf", 0.2936, 0.945, 0.8775], ["O", 0.7848, 0.5563, 0.5031], ["O", 0.5809, 0.1271, 0.6518]]}, "structure_after_r2scan": {"lattice_angstrom": [[10.947, -0.225, 0.196], [-0.225, 11.144, 0.013], [0.196, 0.013, 11.008]], "sites_fractional": [["O", 0.6995, 0.354, 0.8501], ["Al", 0.1011, 0.9995, 0.3567], ["O", 0.5888, 0.8841, 0.6332], ["N", 0.2412, 0.4279, 0.2651], ["Al", 0.9557, 0.9913, 0.6008], ["O", 0.0343, 0.0652, 0.7217], ["Al", 0.39, 0.0924, 0.1154], ["N", 0.3287, 0.691, 0.2132], ["O", 0.6058, 0.7235, 0.4302], ["Hf", 0.5033, 0.2654, 0.5439], ["O", 0.0285, 0.4665, 0.4075], ["Hf", 0.7997, 0.2377, 0.7579], ["O", 0.9487, 0.9793, 0.318], ["Hf", 0.9906, 0.8229, 0.2101], ["O", 0.0143, 0.0287, 0.0967], ["O", 0.4075, 0.0751, 0.2788], ["O", 0.4361, 0.3475, 0.6891], ["Hf", 0.6164, 0.5175, 0.8533], ["Al", 0.6051, 0.5925, 0.5374], ["O", 0.0462, 0.6519, 0.251], ["O", 0.642, 0.463, 0.0515], ["Al", 0.1124, 0.5649, 0.5112], ["Al", 0.904, 0.5494, 0.8622], ["O", 0.1687, 0.1132, 0.9353], ["Hf", 0.3486, 0.861, 0.2578], ["O", 0.3296, 0.7712, 0.8174], ["N", 0.1127, 0.9875, 0.515], ["N", 0.0385, 0.2556, 0.161], ["Al", 0.9998, 0.7262, 0.6562], ["Hf", 0.8927, 0.117, 0.2123], ["O", 0.1126, 0.89, 0.8875], ["N", 0.3579, 0.8589, 0.4438], ["Hf", 0.5121, 0.78, 0.7833], ["N", 0.9245, 0.4288, 0.751], ["O", 0.9135, 0.8469, 0.6401], ["Hf", 0.0956, 0.3136, 0.3326], ["O", 0.4577, 0.6903, 0.6122], ["Hf", 0.8935, 0.5838, 0.3556], ["N", 0.6767, 0.568, 0.6842], ["Al", 0.0621, 0.7468, 0.9337], ["O", 0.1791, 0.6608, 0.9837], ["Al", 0.8022, 0.2169, 0.4833], ["Hf", 0.2932, 0.2677, 0.9026], ["N", 0.3009, 0.2209, 0.0901], ["O", 0.9473, 0.6019, 0.5596], ["O", 0.7891, 0.3309, 0.5929], ["N", 0.9375, 0.2158, 0.8752], ["Hf", 0.6347, 0.4172, 0.316], ["Al", 0.7698, 0.5657, 0.0786], ["O", 0.3115, 0.9627, 0.0695], ["N", 0.8182, 0.0869, 0.588], ["O", 0.271, 0.962, 0.6894], ["O", 0.9956, 0.6732, 0.8096], ["Al", 0.1493, 0.1389, 0.1062], ["Hf", 0.6758, 0.8261, 0.2802], ["O", 0.916, 0.2236, 0.367], ["O", 0.123, 0.3685, 0.9376], ["N", 0.3452, 0.5151, 0.0417], ["O", 0.9195, 0.5072, 0.021], ["O", 0.7639, 0.6079, 0.9136], ["N", 0.7321, 0.0023, 0.1977], ["O", 0.7983, 0.4923, 0.2316], ["Hf", 0.9551, 0.3307, 0.0268], ["Al", 0.5345, 0.0822, 0.8008], ["O", 0.5487, 0.1031, 0.0804], ["O", 0.3821, 0.1209, 0.8341], ["Al", 0.3686, 0.4634, 0.3896], ["Hf", 0.3951, 0.3809, 0.1468], ["Al", 0.8187, 0.4898, 0.621], ["N", 0.1942, 0.287, 0.7242], ["O", 0.848, 0.7543, 0.3175], ["O", 0.1756, 0.2343, 0.4717], ["O", 0.7966, 0.238, 0.0987], ["O", 0.6655, 0.136, 0.88], ["O", 0.6126, 0.9681, 0.4184], ["Al", 0.3088, 0.1677, 0.3828], ["Hf", 0.2031, 0.5797, 0.157], ["Al", 0.5036, 0.8246, 0.5058], ["Hf", 0.6526, 0.9648, 0.0151], ["O", 0.1792, 0.1223, 0.2818], ["N", 0.2691, 0.5059, 0.5293], ["O", 0.4681, 0.3275, 0.9531], ["Hf", 0.6328, 0.2759, 0.0132], ["N", 0.4912, 0.511, 0.2611], ["N", 0.1596, 0.7164, 0.59], ["O", 0.4032, 0.3017, 0.3823], ["O", 0.2951, 0.5417, 0.7658], ["O", 0.5244, 0.4575, 0.4825], ["N", 0.5052, 0.6531, 0.9188], ["Al", 0.2943, 0.4113, 0.6669], ["Al", 0.0516, 0.3334, 0.7949], ["Al", 0.3011, 0.6415, 0.6346], ["Hf", 0.9887, 0.0303, 0.901], ["N", 0.5174, 0.9342, 0.8785], ["O", 0.9549, 0.7696, 0.0496], ["O", 0.5661, 0.2864, 0.1962], ["O", 0.8178, 0.9636, 0.9361], ["N", 0.5283, 0.847, 0.1715], ["O", 0.1572, 0.8803, 0.2675], ["Al", 0.6657, 0.0133, 0.5698], ["Al", 0.3225, 0.6179, 0.9079], ["N", 0.6531, 0.2321, 0.4084], ["O", 0.689, 0.6873, 0.1481], ["Al", 0.2278, 0.8731, 0.5535], ["Hf", 0.5957, 0.1057, 0.2809], ["Hf", 0.1995, 0.1223, 0.6286], ["Hf", 0.4957, 0.6492, 0.1233], ["O", 0.3693, 0.1339, 0.5298], ["Hf", 0.2936, 0.9502, 0.8781], ["O", 0.7458, 0.5217, 0.4577], ["O", 0.5825, 0.1307, 0.6516]]}, "run_times": ["r²SCAN and HSE06 on the channel's crystal in our DFT code (8 atoms): 8 s on 16 vCPUs (Intel Xeon).", "melt, quench and vibrations of the glass with PET-MAD, 6 runs (111 atoms): 2,237 to 5,123 s each on 4 vCPUs (AMD EPYC).", "r²SCAN relaxation of the glass in our DFT code, 6 runs (111 atoms): 168 to 415 s each on 16 vCPUs (AMD EPYC, Intel Xeon).", "levels of the glass in our DFT code, once with HSE06 and twice with dielectric-dependent PBE0, 6 runs (111 atoms): 306 to 1,129 s each on 16 vCPUs (AMD EPYC, Intel Xeon).", "melt and quench of the insulator on the channel with PET-MAD, 10 runs (284 atoms): 829 to 1,702 s each on 16 vCPUs (AMD EPYC, Intel Xeon).", "r²SCAN relaxation of the stack in our DFT code, 10 runs (380 atoms): 217 to 517 s each on 16 vCPUs (Intel Xeon)."]}